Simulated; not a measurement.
{"material": "amorphous Si₅₄B₄₆ at 2.267 g/cm³", "family": "covalent amorphous films", "design": {"base": "B", "second": "Si", "second_percent": 54, "third": null, "third_percent": 0, "fourth": null, "fourth_percent": 0, "packing": 96}, "nominal_atomic_percent": {"B": 46.0, "Si": 54.0}, "method": "One cell of this glass, which learned potentials quenched from the melt and DFT then relaxed. One cell's values scatter about the glass's. Springs hindered gas molecules from forming while it was hot, and where there is Si they also hinder any O from bonding to C or H. The density is an input. So fast a quench leaves far more dangling bonds than a real film has, and the composition may really crystallise or unmix. VASP then calculated the cells in r²SCAN+rVV10 at one k-point, without spin. A cell counts as relaxed if no force is over 0.15 eV/Å. A learned potential proposes how the ions follow a strain or a field, and directions in which it slides are pinned. That can leave one cell's modulus a fifth too high. The moduli are Voigt's averages, an upper bound. Neighbours are counted within 0.4 Å of the sum of their covalent radii but not across four-membered rings, and their means are over the atoms other than hydrogen. The mean bond length averages each kind of bond's median, and leaves out bonds to hydrogen. The formation energy is from the elements' crystals and molecules, whose runs had their own cutoff and k-meshes, with no correction. The electrons' responses are plain r²SCAN's. The spectrum is of independent electrons on a finer mesh, with the empty bands raised by HSE06's shift. The index is at 633 nm, from ε∞ in a finite field, with that spectrum's dispersion. A defect's absorption can pull a cell's index below √ε∞.", "check_against_measurements": {"summary": "Against measurements on deposited films, at their measured densities, this method's mean error, and its root-mean-square error in a change, were: Young's modulus 15% high and 31% (9 cases, and 4 with no value); index 31% high and 76% (10 cases, and 7 with no value); dielectric constant κ 4% low and 23% (13 cases, and 1 with no value). Over amorphous materials of all sorts, they were 1% high and 2% for 50 bond lengths, and 1% high and 13% for 53 coordination numbers. The index did no better than predicting no change. No formation energy or thermal conductivity was compared.", "properties": {"Young's modulus": {"bar": "missed, with an error in a change of 31%, against a bar of 22% and 143% for predicting no change", "least_change_taken_as_resolved": "37%"}, "dielectric constant κ": {"bar": "missed, with an error in a change of 23%, against a bar of 15% and 40% for predicting no change", "least_change_taken_as_resolved": "27%"}, "mean bond length": {"bar": "missed, with an error in a change of 2.7% among films, against a bar of 2% and 22% for predicting no change", "least_change_taken_as_resolved": "4%"}, "mean coordination number": {"bar": "missed, with an error in a change of 13% (15% among films), against a bar of 10% and 69% for predicting no change", "least_change_taken_as_resolved": "17%"}}, "failed": {"refractive index": "an error in a change of 76%, against a bar of 3.5% and 18% for predicting no change"}}, "atoms_in_the_cell": {"B": 46, "Si": 54}, "density_g_per_cm3": 2.267, "youngs_modulus_gpa": 151.121, "mean_coordination": 4.78, "mean_bond_length_angstrom": 2.075, "formation_energy_ev_per_atom": 0.292, "pressure_gpa": -5.63, "bulk_modulus_gpa": 82.872, "shear_modulus_gpa": 63.174, "hse06_gap_between_levels_at_gamma_ev": 0.31, "failures": ["It gave no response to a field. Its ε∞ was very uneven or far too large, as a level in the gap can make it, and is left out."], "structure_from_the_learned_potential": {"cubic_cell_side_angstrom": 11.383, "positions_angstrom": {"B": [[4.073, 10.073, 10.909], [6.043, 8.316, 5.976], [0.762, 6.219, 1.815], [7.712, 9.796, 1.177], [7.993, 7.649, 3.27], [7.253, 10.953, 3.907], [3.807, 0.073, 3.924], [10.682, 9.546, 10.422], [3.588, 9.597, 3.896], [2.418, 10.738, 4.645], [0.959, 9.375, 7.163], [9.175, 9.605, 9.437], [6.138, 8.189, 10.091], [8.553, 8.27, 1.699], [10.953, 7.127, 8.636], [9.49, 10.547, 7.823], [9.248, 9.881, 2.016], [10.692, 10.281, 6.49], [8.864, 4.304, 2.187], [2.32, 1.008, 4.215], [0.755, 9.896, 9.366], [1.226, 8.194, 8.542], [9.521, 2.744, 2.576], [6.42, 10.467, 2.232], [0.305, 8.185, 10.012], [6.074, 6.722, 6.838], [0.958, 11.24, 3.818], [10.459, 10.897, 9.35], [9.371, 8.689, 3.251], [9.393, 9.022, 6.619], [1.405, 1.097, 2.661], [11.027, 8.62, 6.028], [0.538, 7.566, 7.065], [10.101, 7.408, 6.926], [5.02, 9.701, 6.412], [2.811, 8.941, 2.539], [5.198, 6.939, 5.325], [8.974, 10.425, 3.703], [4.464, 8.6, 5.131], [8.04, 11.106, 2.33], [9.926, 8.05, 9.899], [0.034, 11.013, 7.894], [1.51, 9.582, 3.477], [9.081, 8.07, 8.281], [5.478, 9.853, 9.841], [4.463, 8.47, 10.101]], "Si": [[5.119, 11.37, 0.902], [10.511, 11.359, 4.725], [7.757, 5.473, 10.285], [7.77, 0.345, 7.53], [4.176, 3.378, 6.69], [11.173, 8.433, 4.059], [9.543, 2.115, 4.506], [7.127, 7.219, 8.629], [2.272, 10.84, 10.471], [7.005, 1.971, 9.136], [4.749, 1.711, 8.33], [3.43, 3.567, 1.672], [8.689, 1.353, 1.329], [5.601, 10.798, 7.988], [9.124, 7.03, 0.067], [5.857, 5.444, 4.0], [3.424, 1.225, 2.267], [7.444, 9.711, 10.564], [5.262, 5.09, 1.695], [6.078, 3.44, 5.342], [9.245, 5.851, 5.785], [1.494, 10.668, 1.638], [7.431, 1.365, 5.28], [2.874, 9.686, 6.225], [6.478, 8.426, 2.178], [1.395, 7.164, 0.089], [2.193, 2.38, 5.784], [7.291, 4.993, 6.734], [0.933, 1.526, 7.764], [1.214, 4.368, 5.0], [1.889, 6.53, 5.767], [10.351, 5.348, 1.17], [2.645, 1.582, 9.481], [7.933, 8.947, 5.015], [10.738, 10.43, 0.826], [5.326, 7.236, 0.528], [7.216, 4.108, 0.829], [3.161, 7.368, 8.871], [8.317, 3.871, 8.641], [1.717, 7.323, 3.338], [11.372, 3.282, 11.228], [3.999, 6.007, 6.932], [1.467, 4.489, 2.65], [0.133, 2.584, 2.172], [10.45, 3.902, 5.737], [3.316, 8.461, 0.669], [8.217, 5.712, 3.611], [2.22, 5.506, 9.986], [0.122, 5.189, 9.086], [10.334, 1.052, 10.881], [5.418, 10.792, 4.743], [10.642, 3.316, 7.987], [6.727, 1.801, 0.084], [2.371, 3.388, 10.939]]}}, "structure_relaxed_by_dft": {"cubic_cell_side_angstrom": 11.383, "positions_angstrom": {"B": [[4.046, 10.042, 10.863], [6.01, 8.329, 5.973], [0.725, 6.214, 1.798], [7.72, 9.763, 1.112], [8.06, 7.622, 3.248], [7.177, 10.669, 3.749], [3.871, 0.144, 3.995], [10.667, 9.551, 10.411], [3.503, 9.579, 3.987], [2.448, 10.798, 4.635], [0.936, 9.363, 7.088], [9.19, 9.591, 9.374], [6.142, 8.147, 10.126], [8.585, 8.262, 1.666], [10.92, 7.133, 8.601], [9.512, 10.537, 7.786], [9.257, 9.877, 1.969], [10.7, 10.278, 6.45], [8.869, 4.276, 2.172], [2.336, 1.069, 4.214], [0.744, 9.906, 9.379], [1.24, 8.223, 8.517], [9.52, 2.731, 2.61], [6.422, 10.424, 2.138], [0.317, 8.205, 9.994], [6.079, 6.763, 6.904], [0.976, 11.29, 3.805], [10.486, 10.884, 9.297], [9.452, 8.676, 3.177], [9.394, 9.016, 6.595], [1.432, 1.174, 2.664], [11.025, 8.605, 5.979], [0.534, 7.58, 7.054], [10.089, 7.405, 6.891], [5.073, 9.776, 6.336], [2.883, 8.813, 2.591], [5.207, 6.904, 5.383], [8.959, 10.424, 3.659], [4.417, 8.587, 5.203], [8.037, 11.076, 2.282], [9.932, 8.054, 9.872], [0.092, 10.973, 7.861], [1.58, 9.631, 3.387], [9.094, 8.057, 8.259], [5.483, 9.805, 9.835], [4.446, 8.434, 10.122]], "Si": [[5.104, 11.325, 0.876], [10.499, 11.356, 4.704], [7.767, 5.461, 10.329], [7.798, 0.372, 7.625], [4.118, 3.383, 6.786], [11.257, 8.464, 4.003], [9.433, 2.073, 4.513], [7.169, 7.209, 8.635], [2.239, 10.838, 10.539], [6.999, 2.004, 9.172], [4.754, 1.685, 8.381], [3.389, 3.605, 1.683], [8.697, 1.368, 1.29], [5.648, 10.797, 7.986], [9.148, 7.026, 0.049], [5.882, 5.45, 4.043], [3.467, 1.296, 2.322], [7.471, 9.655, 10.511], [5.251, 5.072, 1.754], [6.028, 3.551, 5.498], [9.199, 5.837, 5.784], [1.443, 10.808, 1.573], [7.317, 1.544, 5.514], [2.89, 9.666, 6.196], [6.529, 8.405, 2.184], [1.396, 7.162, 0.08], [2.175, 2.408, 5.792], [7.307, 5.022, 6.87], [0.963, 1.512, 7.758], [1.133, 4.365, 5.022], [1.837, 6.489, 5.786], [10.369, 5.286, 1.07], [2.645, 1.565, 9.518], [7.953, 8.935, 4.967], [10.707, 10.478, 0.802], [5.346, 7.192, 0.566], [7.158, 4.077, 0.811], [3.162, 7.358, 8.857], [8.359, 3.861, 8.701], [1.74, 7.227, 3.289], [11.38, 3.287, 11.227], [3.941, 5.986, 6.951], [1.419, 4.48, 2.7], [0.104, 2.593, 2.156], [10.369, 3.863, 5.753], [3.341, 8.405, 0.689], [8.233, 5.677, 3.601], [2.196, 5.506, 9.959], [0.064, 5.19, 9.113], [10.31, 1.092, 10.819], [5.593, 11.231, 4.898], [10.655, 3.281, 7.989], [6.697, 1.765, 0.09], [2.36, 3.398, 10.933]]}}, "run_times": ["melt and quenches on learned NEPs in LAMMPS, and an anneal on PET-MAD-S 1.6, 6 runs (100 atoms): 2,194 to 4,531 s each on 4 vCPUs (AMD EPYC, Intel Xeon).", "r²SCAN+rVV10 relaxation in VASP, 6 runs (100 atoms): 319 to 871 s each on 16 vCPUs (AMD EPYC, Intel Xeon).", "r²SCAN response to a field in VASP, with no result, 3 runs: 39 to 54 s each on 16 vCPUs (AMD EPYC, Intel Xeon).", "r²SCAN+rVV10 elastic constants in VASP, 6 runs (100 atoms): 568 to 1,087 s each on 16 vCPUs (AMD EPYC).", "HSE06 levels in VASP, 4 runs (100 atoms): 44 to 87 s each on 16 vCPUs (AMD EPYC, Intel Xeon).", "r²SCAN optical spectrum in VASP, 4 runs (100 atoms): 339 to 391 s each on 16 vCPUs (AMD EPYC).", "r²SCAN response to a field in VASP (100 atoms): 1,784 s on 16 vCPUs (AMD EPYC).", "r²SCAN+rVV10 force constants in VASP (100 atoms): 391 s on 16 vCPUs (AMD EPYC)."]}